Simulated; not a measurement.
{"formula": "Ba4PtAs", "space_group": "I4/mcm", "property": "magnetic ground state among collinear orders", "method": {"name": "r²SCAN", "program": "dft", "known_error": "On metals with no moment on V to Ni or in an f shell in our tests, it told rightly whether a magnet has a net moment or is an antiferromagnet in 4 of 7, gave moments to 7 of 18 that have no magnetic order, and made weak magnets' moments several times too large. Its competing phases and elements may have used any of our builds. Put on one zero, their energies agreed within 0.13 meV per atom in nine of ten, but about one magnetic run in fifty ended in another state."}, "notes": ["The values with spin–orbit coupling rest on a further run, with no atom moved and the spins started along c. All the others leave it out.", "The polarisation is averaged over about 0.1 eV.", "r²SCAN can give a metal moments that are too large, or that the real one lacks, and can choose the wrong order."], "caution": "Some of these results are doubtful; see the notes after them.", "structure": {"cell": {"a": 7.805, "c": 15.665}, "sites": [["Ba", "16l", 0.2183, 0.7183, 0.1244], ["Pt", "4d", 0, 0.5, 0], ["As", "4a", 0, 0, 0.25]], "relaxed_in": "r²SCAN", "starting_structure": "a calculated one from the Alexandria database"}, "values": {"magnetic_order": "ferromagnetic", "kind_of_order_is_decided_in_this_method": true, "net_moment_μB_per_formula_unit": 0.44, "magnetisation_T": 0.022, "spin_polarisation_at_fermi_level_percent": 32, "with_spin_orbit": {"net_spin_moment_μB_per_formula_unit": 0.47}, "without_it_on_the_same_k_points": {"net_spin_moment_μB_per_formula_unit": 0.47}, "list_of_orders": [{"order": "parallel spins", "energy_meV_per_magnetic_atom": 0}, {"order": "no moments", "energy_meV_per_magnetic_atom": 50}]}, "ground_state": {"method": "r²SCAN", "program": "dft", "energy_above_hull_meV_per_atom": 76}, "notes_on_the_results": {"notes": ["By their coarse meshes of k-points, the list's energies can be several meV off.", "The moment lies between the atoms.", "This is the lowest state found from seven collinear starts. The list's distances and energies, per Pt, are from rougher runs with fewer k-points, on the structure relaxed from parallel spins. With the two compared states relaxed and with the full k-points, the best other state lies 51 meV per Pt higher. Most of the moment lies outside the spheres of the atoms that count as magnetic, so these energies aren't couplings between those atoms' spins."]}}